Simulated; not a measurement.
{"formula": "LaAgSbF", "space_group": "P4/nmm", "property": "band gap", "method": {"name": "HSE06, without phonons or spin–orbit coupling, but for the values that name the coupling", "program": "dft", "known_error": "In our tests on 80 compounds of Cu or Ag, HSE06 missed the measured gap by 0.35 eV on average, and was usually too narrow."}, "notes": ["The change that spin–orbit coupling makes to the gap is from HSE06 made self-consistent with it."], "caution": "Some of these results are doubtful; see the notes after them.", "values": {"band_gap_eV": 0.19, "gap_type": "indirect", "valence_top_at": "Γ", "conduction_bottom_at": "Z", "least_direct_gap_eV": 0.26, "least_direct_gap_at": "Z", "band_gap_with_spin_orbit_eV": 0.0}, "structure": {"origin_choice": 2, "cell": {"a": 4.298, "c": 9.291}, "sites": [["La", "2c", 0.25, 0.25, 0.3374], ["Ag", "2a", 0.75, 0.25, 0], ["Sb", "2c", 0.25, 0.25, 0.797], ["F", "2b", 0.75, 0.25, 0.5]], "relaxed_in": "r²SCAN", "starting_structure": "a calculated one from the Alexandria database"}, "ground_state": {"method": "r²SCAN", "program": "dft", "energy_above_hull_meV_per_atom": 54, "band_gap_eV": 0.1, "band_gap_with_spin_orbit_eV": 0.0, "magnetic_order": "none"}, "notes_on_the_results": {"notes": ["With the coupling, any gap is under 0.05 eV."]}, "run_times": {"this_property": ["HSE06 single point with band energies, 4 runs (8 atoms, 147 k-points): from 28 s (bands at 9 k-points) to 37 s (bands at 6 k-points) on 16 vCPUs (AMD EPYC), summing to 2.1 min.", "HSE06 single point (8 atoms, 147 k-points): 20 s on 16 vCPUs (AMD EPYC).", "HSE06+SOC single point with band energies (8 atoms, 147 k-points, bands at 1 k-point): 1.8 min on 32 vCPUs (AMD EPYC).", "Together these used 95 vCPU-minutes."]}}